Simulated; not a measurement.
{"formula": "BeInVF6", "space_group": "P1", "property": "relaxed structure and formation energy", "method": {"name": "r²SCAN+U+rVV10 (U = 1 eV on V)", "program": "dft", "known_error": "On oxides and halides with a U in our tests, it missed measured formation enthalpies by 0.03 eV per atom and volumes by 2% on average; but in 131 F-rich crystals, r²SCAN+rVV10, mostly without a U, made every volume smaller than the measured one, by 6% on average. Its competing phases and elements may have used any of our builds. Put on one zero, their energies agreed within 0.13 meV per atom in nine of ten, but about one magnetic run in fifty ended in another state."}, "notes": ["A learned potential took the relaxation's first steps, and DFT finished it. No distortion of lower symmetry was looked for, except any that an order of spins or orbitals brings, so the crystal may be unstable against one.", "The hull is built from a list of measured and predicted phases of these elements, in the same method. Most of those were relaxed by a learned potential and then loosely by DFT, which in a few left the potential's cell as it was.", "The energies of the metals with a U, and of O₂, F₂ and Cl₂, each have a shift that is fitted to measured formation enthalpies.", "In our tests on fluorides of Cr and Co, the method favoured the metal's higher valence by about 0.2 eV per metal atom, which bears on the energy above the hull.", "A label such as F1 counts that element's sites, in the structure's order.", "The formation energy is relative to hcp Be, fcc In, V's fitted energy and F₂'s fitted energy.", "Our list of phases has no other structure of this formula, so none was compared.", "In our tests on five chlorides and bromides, the gap in r²SCAN with a U was up to 1.5 eV too narrow. We have tested no fluoride, whose gap may be several eV too narrow.", "r²SCAN+U+rVV10 can choose the wrong magnetic order, or give one to a crystal that really has none."], "caution": "Some of these results are doubtful; see the notes after them.", "structure": {"cell": {"a": 4.803, "b": 5.261, "c": 5.683, "alpha": 87.22, "beta": 86.54, "gamma": 65.73}, "sites": [["Be", "1a", 0, 0, 0], ["In", "1a", 0.3013, 0.2914, 0.4522], ["V", "1a", 0.5667, 0.6365, 0.8956], ["F", "1a", 0.1968, 0.9589, 0.76], ["F", "1a", 0.2639, 0.8058, 0.1641], ["F", "1a", 0.3624, 0.4164, 0.84], ["F", "1a", 0.7597, 0.8789, -0.0096], ["F", "1a", 0.7945, 0.5542, 0.6114], ["F", "1a", 0.8666, 0.3056, 0.0718]], "relaxed_in": "r²SCAN+U+rVV10 (U = 1 eV on V)", "before_relaxation": {"source": "a calculated one from the Alexandria database", "space_group": "P1", "cell": {"a": 4.963, "b": 5.318, "c": 6.131, "alpha": 86.84, "beta": 85.99, "gamma": 64.91}, "sites": [["Be", "1a", 0, 0, 0], ["In", "1a", 0.2836, 0.3077, 0.4604], ["V", "1a", 0.573, 0.6451, 0.8957], ["F", "1a", 0.1934, 0.9665, 0.7749], ["F", "1a", 0.2672, 0.802, 0.1495], ["F", "1a", 0.4012, 0.4101, 0.8146], ["F", "1a", 0.7647, 0.8802, 0.0032], ["F", "1a", 0.7993, 0.6053, 0.6261], ["F", "1a", 0.8631, 0.3088, 0.0671]]}}, "values": {"formation_energy_eV_per_atom": -2.935, "energy_above_hull_meV_per_atom": 71, "band_gap_eV": 1.75, "gap_is_direct": false, "least_direct_gap_eV": 1.77, "density_g_per_cm3": 3.67, "volume_Å3_per_atom": 14.52, "magnetic_order": "ferromagnetic", "kind_of_order_is_decided_in_this_method": false, "net_moment_μB_per_formula_unit": 2.0, "dimensions_of_bonding": 2, "is_polar": true, "nearest_neighbours_Å": {"Be–F": 1.53, "V–F": 1.85, "In–F": 2.4}, "neighbours": {"Be": "4 F (1 at 1.53, 1 at 1.54 and 2 at 1.58 Å) [BeF₄ tetrahedron, angles 98 to 114°]", "In": "3 F (2 at 2.40 and 1 at 2.59 Å) [distorted InF₃ trigonal pyramid; 2 more F at 3.04 to 3.07 Å]", "V": "6 F at 1.85 to 2.05 Å [VF₆ octahedron, uneven bonds, angles 72 to 98°]", "F1": "1 Be at 1.58 Å, 1 V at 2.05 Å and 1 In at 2.59 Å", "F2, F4 and F6": "1 Be at 1.53 to 1.58 Å and 1 V at 1.97 to 2.01 Å", "F3 and F5": "1 V at 1.85 to 1.86 Å and 1 In at 2.40 Å (V–F–In 123 to 142°)"}, "shortest_distances_of_other_pairs_Å": {"Be–V": 2.66, "Be–In": 3.7, "In–V": 3.74}, "lowest_mixture_of_other_formulas": [{"formula": "InVF4", "space_group": "C2/c", "share_of_atoms": 0.667, "formation_energy_eV_per_atom": -2.756, "structure_is_from": "Alexandria"}, {"formula": "BeF2", "space_group": "P3_121", "share_of_atoms": 0.333, "formation_energy_eV_per_atom": -3.505, "structure_is_from": "the Materials Project"}], "energy_above_that_mixture_meV_per_atom": 71}, "notes_on_the_results": {"notes": ["The lowest orders that were compared lie within 1 meV per magnetic atom of each other, so in this method the crystal would order only below about 10 K, if at all, unless other pairs of spins couple more strongly.", "Through its 4 F, Be shares an edge with 1 V, and corners with 1 In and 2 V. Through its 3 F, In shares corners with 1 Be and 3 V. Through its 6 F, V shares an edge with 1 Be, and corners with 2 Be and 3 In.", "The strongest bonds, judged by their lengths, form layers, and the shortest contact between those is In–F at 3.04 Å.", "The magnetic order is undecided, since the lowest states are too close to rank with confidence.", "The gap depends on the order: in r²SCAN+U+rVV10 and on the same k-points, another state, with opposed spins and no net moment, has a gap that is 0.11 eV wider.", "Occupations of the d shells' natural orbitals, out of 1 for each spin, with U = 1 eV on V: V, majority 0.99 × 2, 0.23, 0.16, 0.14 and minority 0.19, 0.15, 0.10, 0.07, 0.06.", "The electrons with a U may settle in several states, and this is the lowest that a search found in this cell.", "The band gap is indirect, from a point near k = (−0.35, 0.2, 0.22) to the zone-boundary point k = (0.5, 0.5, 0). Both edges of the gap belong to the majority spin. The least direct gap within one spin lies at a point near k = (−0.39, 0.21, 0.25). Here k is in the reciprocal axes of the conventional cell."]}, "run_times": {"relaxation_and_ground_state": ["The learned potential PET-OMat, first guess at the structure, which DFT may not use (9 atoms): 14 s on 4 vCPUs (Intel Xeon).", "r²SCAN+U+rVV10 single point, 11 runs (9 atoms): from 9 s (48 k-points, light settings) to 42 s (64 k-points, spin-polarised) on 4 vCPUs (Intel Xeon), summing to 3.5 min.", "r²SCAN+U+rVV10 single point, 13 runs (spin-polarised, light settings): from 4 s (18 atoms, 24 k-points) to 24 s (18 atoms, 72 k-points) on 16 vCPUs, summing to 2.7 min.", "r²SCAN+U+rVV10 search for the lowest filling of the orbitals, 2 runs (9 atoms, 3×3×3 k-mesh, spin-polarised, light settings): 31 to 89 s each on 4 vCPUs (Intel Xeon).", "r²SCAN+U+rVV10 relaxation, 6 runs (spin-polarised): from 14 s (9 atoms, 80 k-points, 2 steps) to 69 s (18 atoms, 168 k-points, 2 steps) on 16 vCPUs, summing to 3.6 min.", "r²SCAN+U+rVV10 single point with band energies, 3 runs (9 atoms, 336 k-points, spin-polarised): from 20 s (bands at 67 k-points) to 40 s (bands at 252 k-points) on 16 vCPUs (Intel Xeon), summing to 88 s.", "Together these used 2.5 vCPU-hours."]}}